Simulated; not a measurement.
{"formula": "SrYAgSeS2", "space_group": "Cmcm", "property": "orbital make-up of the electronic states", "method": {"name": "r²SCAN, with Löwdin's projections of the states", "program": "our DFT code", "known_error": "In our tests on 61 crystals, our DFT code and VASP agreed within 0.05 eV on a centre and 1 point on a share nine times in ten, but another choice of orbitals often changes a share by 10 to 60% of itself, and typically moves a centre by 0.1 eV, or by 0.3 for an early metal's d and 0.7 for a metal's p."}, "notes": ["Our DFT code projects the states on free atoms' orbitals, made orthogonal by Löwdin's method, and our own script averages over energy, so counts and shares are approximate.", "A shell's centre is the mean energy of the middle 80% of its filled states, over all its element's atoms, and its marks are the means around their 10% and 90% points. Its count includes its share of the bonds, so a formally empty shell has one too.", "Energies are from the valence-band top, and states are counted down to −12 eV, or −17 for Y 4d, Se 4p and S 3p. A shell may have gaps between its marks, so its centre is a mean and needn't be a level. Weight in a distant band can pull a mark far out, and the centre too.", "The shares of the highest filled and the lowest empty state are means over any states that are degenerate with them. Those within 0.3 eV can differ, since a flatter band nearby can outweigh that state.", "The rest of the states lies in shells that aren't named, such as most elements' outer s, or in no orbital, as between the atoms. Most metals' empty p shells aren't projected on, so their neighbours' counts and shares take in part of that weight.", "The empty d shell of Sr is projected on for the shares, and not for the counts.", "The d shells of Sr and Y are wide enough to take in part of the neighbours' states, so their weight in the filled states can be too high.", "These states are calculated without spin–orbit coupling, which would split Se 4p.", "The remaining notes are on the crystal's structure and ground state.", "r²SCAN puts Cu's and Ag's filled d levels too high, so such a compound's gap is typically 0.6 to 1.1 eV too narrow, and can close."], "structure": {"cell": {"a": 4.06, "b": 13.579, "c": 10.621}, "sites": [["Ag", "4c", 0, 0.4747, 0.25], ["Sr", "4c", 0, 0.765, 0.25], ["Y", "4a", 0, 0, 0], ["Se", "4c", 0, 0.0961, 0.25], ["S", "8f", 0, 0.3667, 0.0605]], "relaxed_in": "r²SCAN", "starting_structure": "a calculated one from the Open Quantum Materials Database"}, "values": {"filled_shells": {"Ag 4d": {"electrons_per_atom": 9.7, "centre_eV": -4.0, "lower_mark_eV": -4.7, "upper_mark_eV": -1.5}, "Y 4d": {"electrons_per_atom": 1.8, "centre_eV": null, "lower_mark_eV": null, "upper_mark_eV": -1.2}, "Se 4p": {"electrons_per_atom": 5.0, "centre_eV": -2.41, "lower_mark_eV": -4.6, "upper_mark_eV": -0.6}, "S 3p": {"electrons_per_atom": 5.0, "centre_eV": -2.28, "lower_mark_eV": -4.2, "upper_mark_eV": -0.8}}, "shares_within_0.3_eV_of_the_valence_band_top_percent": {"Se 4p": 43, "S 3p": 33, "Ag 4d": 16, "Sr 4d": 3, "Y 4d": 2, "the rest": 2}, "shares_within_0.3_eV_of_the_conduction_band_bottom_percent": {"Y 4d": 58, "Sr 4d": 25, "S 3p": 5, "Ag 4d": 2, "Se 4p": 1, "the rest": 8}, "shares_of_the_highest_filled_state_percent": {"Se 4p": 50, "S 3p": 30, "Ag 4d": 15, "Sr 4d": 3, "the rest": 1}, "shares_of_the_lowest_empty_state_percent": {"Y 4d": 57, "Sr 4d": 25, "S 3p": 4, "Ag 4d": 3, "Se 4p": 1, "the rest": 10}}, "ground_state": {"method": "r²SCAN", "program": "our DFT code", "energy_above_hull_meV_per_atom": 70, "magnetic_order": "none"}, "notes_on_the_results": {"notes": ["Part of Y 4d lies far down, among the s bands, which pull its lower mark down to −11.0 eV, and can pull its centre too, which comes out at −3.34 eV, so neither is given as a value."]}, "run_times": {"this_property": ["Our DFT code, r²SCAN single point with density of states, 2 runs (12 atoms, 147 k-points, 1,176-point k-mesh for the density of states): 29 to 36 s each on 16 vCPUs (AMD EPYC).", "Of these, the runs added for the analysis of the shells (methods run: r²SCAN) used 7.7 vCPU-minutes.", "Of these, the runs added for the analysis of the band edges (methods run: r²SCAN) used 9.6 vCPU-minutes.", "A calculation may also rest on runs that weren't added for it."]}}